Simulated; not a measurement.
{"step": "Al(Me-amd)Cl* → AlCl* + Me-amd*", "abbreviations": {"Me-amd": "N,N'-dimethylacetamidinate, C4H9N2"}, "face": "RuAl(110)", "about": "Part of a network of reactions for the thermal atomic layer deposition of RuAl on itself. The slab was cut from the crystal at rev-vdW-DF2's lattice (a = 2.993 Å), and is 6.3 Å thick, with its lowest 50% of atoms held and Al and Ru outermost. In rev-vdW-DF2 its surface energy is 42% above that of the lowest face that was tried, (100), at chemical potentials midway between those of the film's equilibria with its two neighbouring solids. In rev-vdW-DF2's tests of this slab with Cl, CO and an adatom, a finer k-mesh than the energies' moved an energy of adsorption by up to 0.007 eV (0.4%), a wider cell (where the site was the same) by 0.01 eV (0.6%), and more held layers by 0.05 eV (2.7%), where the percentages are of those energies' mean size. The clean slab has no moment in rev-vdW-DF2, but r²SCAN+rVV10 has a magnetic state that is 1 meV an atom lower, which isn't used.", "method": "Plane-wave PAW DFT in our DFT code. rev-vdW-DF2 made the structures and vibrations, from starts that learned potentials proposed, and r²SCAN+rVV10, optB88-vdW and RPBE are single points on those structures. optB88-vdW is close kin to rev-vdW-DF2, so their agreement shows little, and RPBE has no dispersion, so it binds large fragments too weakly. A star marks what is adsorbed. Each fragment is alone in its cell on a clean face, where a film that grows is crowded and rough. Energies are electronic, with no zero-point energy unless they say so. The slab is Al32Ru32, with its lowest 32 atoms held, in a cell of 1.01 nm² by 25 Å, with a dipole correction. Its k-mesh is 2×2 shifted for structures and 3×3 for energies, which are extrapolated from a Gaussian smearing of 0.2 eV. Each energy had a search for lower electronic states. rev-vdW-DF2's also tested for a magnet, and the other methods have spin only where it found one. Wavenumbers are with the slab held still, so by the reduced mass the stretch of a bond to one of its atoms is too low, by up to about half where that atom is much the lighter. Reactants and products are each at their lowest found, and apart, from runs that aren't among those timed here. Atoms count as bonded within 1.22 times the sum of their covalent radii plus 0.1 Å, and hollows of different stacking aren't told apart.", "search": "The learned potential PET-MAD began 32 scans, and refined the lowest, which it also tried at 24 other places. Another learned potential climbed from 32 copies of the lowest tops. DFT tried 3 of the lowest paths, and a lower one may exist. Moves between sites and conformers are taken to be faster than the step. One calculator jumped between all these structures, which is the likely cause of any warning on its trajectory's energy.", "known_errors": ["Against 15 barriers of small molecules on Ru, Rh, Ir and NiAl, derived from measurements (three are those of functionals that match molecular beams, one of them RPBE), the mean absolute error was 0.41 eV (46% of the mean size) in rev-vdW-DF2, 0.50 (55%) in r²SCAN+rVV10, 0.35 (39%) in optB88-vdW and 0.16 (18%) in RPBE. On average rev-vdW-DF2 put the 7 from the gas 0.56 eV (77%) too low, the 5 splittings on the surface 0.29 eV (31%) too low and the 3 recombinations 0.28 eV (22%) too high. In rev-vdW-DF2, 29 differences between them of over 0.2 eV (0.87 on average) were 58% off, and 86% had the right sign. So rev-vdW-DF2 missed our pass mark (0.2 eV and 25%, with differences under 50% off and 85% right in sign). RPBE met it. Trends between faces are barely tested. No measured case had a halogen, a precursor or a large ligand, or was on Mo or a silicide.", "In all 26 whole reactions that were checked against tabulated enthalpies (of metal halides, carbonyls and RuO₄), all four methods put the way from the gaseous precursor to the film too far uphill, by a mean 1.6 to 1.9 eV a molecule (47% to 57% of the mean size). Their spread doesn't show this error, and how it's shared among the steps is unknown.", "A random 162 steps were searched again on PET-MAD alone, about three times as hard and from another seed. In rev-vdW-DF2 its top was over 0.1 eV lower (about 14% of a typical barrier) in 24, and that much higher in 11. Only 10 of the lower ones were converged saddles that lead to the products, and those were at most 0.5 eV lower.", "As a test of the program alone, VASP made r²SCAN+rVV10 single points on the same structures for 1099 steps of smaller fragments without spin. Its barriers differed from our DFT code's by a mean 0.004 eV (0.6% of their mean size), and by at most 0.03."], "outcome": "The top is a saddle that was converged on DFT's forces, with a negative curvature along its mode. DFT relaxations from its two sides gave the structures before and after it. Those could stop at 0.05 eV/Å, so either may be a shelf and no true minimum.", "top_above_the_reactants_eV": {"rev-vdW-DF2": 0.12, "r²SCAN+rVV10": 0.06, "optB88-vdW": 0.2, "RPBE": 0.51, "range": "0.45 eV, 202% of their mean size (0.14 eV without RPBE)"}, "reaction_energy_eV": {"rev-vdW-DF2": 0.02, "r²SCAN+rVV10": 0.07, "optB88-vdW": 0.12, "RPBE": -0.01, "range": "0.13 eV, of values near zero (0.10 eV without RPBE)", "signs": "too near zero to tell"}, "rates": {"about": "By transition-state theory, at kT/h over the highest in free energy of the top and the two sides, with no tunnelling, diffusion or count of equivalent paths. Where two fragments meet, a constant is per site, and is to be multiplied by both coverages. The adsorbate's atoms vibrate harmonically on a rigid slab, with imaginary modes and those under 50 cm⁻¹ raised to that, which understates the entropy of what is loosely bound.", "°C": [200, 300, 400], "forward": {"rev-vdW-DF2_zero_point_change_to_the_top_eV": -0.02, "rev-vdW-DF2_prefactor_over_the_top_at_300_°C_per_s": "1.2e+11", "log10_rate_constant_per_s": {"rev-vdW-DF2": [10.1, 10.3, 10.4], "r²SCAN+rVV10": [10.7, 10.8, 10.8], "optB88-vdW": [9.2, 9.5, 9.7], "RPBE": [5.9, 6.8, 7.4], "range": [4.8, 4.0, 3.4], "range_without_RPBE": [1.5, 1.3, 1.1]}}, "backward": {"rev-vdW-DF2_zero_point_change_to_the_top_eV": -0.03, "rev-vdW-DF2_prefactor_over_the_top_at_300_°C_per_s": "4.4e+11", "log10_rate_constant_per_s": {"rev-vdW-DF2": [11.0, 11.1, 11.2], "r²SCAN+rVV10": [12.1, 12.0, 11.9], "optB88-vdW": [11.1, 11.2, 11.3], "RPBE": [6.5, 7.4, 8.0], "range": [5.6, 4.6, 3.9], "range_without_RPBE": [1.1, 0.9, 0.7]}}}, "in_rev-vdW-DF2": {"apart": {"Al(Me-amd)Cl*": "Al to 2 Al and 2 Ru; N to 1 Ru", "AlCl*": "Al to 2 Al and 2 Ru", "Me-amd*": "N to 1 Ru (×2)"}, "along_the_path": {"before": {"eV_against_the_top_on_the_structures_mesh": -0.09, "parting_Al1–N12_Å": 2.03, "bonded": "Al to 2 Al and 2 Ru; N to 1 Ru; N to 1 Al"}, "top": {"eV_against_the_top_on_the_structures_mesh": 0.0, "parting_Al1–N12_Å": 2.47, "bonded": "Al to 2 Al and 2 Ru; N to 1 Al and 1 Ru; N to 1 Al"}, "after": {"eV_against_the_top_on_the_structures_mesh": -0.13, "parting_Al1–N12_Å": 3.15, "bonded": "Al to 2 Al and 2 Ru; N to 1 Al and 1 Ru (×2)"}}, "at_the_top": {"bonds_to_the_slab_Å": {"Al1–Ru(s)": [2.39, 2.51], "Al1–Al(s)": [2.76, 2.87], "N6–Ru(s)": [2.22], "N6–Al(s)": [2.32], "N12–Al(s)": [2.06]}, "own_bonds_Å": {"C2–N6": 1.47, "N6–C7": 1.35, "C7–C8": 1.5, "Al1–N12": 2.47, "C7–N12": 1.35, "N12–C13": 1.47, "Al1–Cl17": 2.15}, "bader_charge_e": 0.17, "bader_charges_e": {"Al1": 1.81, "C2": 0.31, "N6": -1.22, "C7": 0.93, "C8": 0.02, "N12": -1.37, "C13": 0.3, "Cl17": -0.82}, "work_function_eV": {"clean": 4.91, "with_it": 4.13}, "d_band_centre_of_the_bonded_atoms_when_clean_eV": -0.83, "largest_move_of_a_slab_atom_Å": 0.21, "wavenumbers_cm-1": "104i 56 67 97 98 108 139 152 179 191 203 220 238 249 292 300 350 403 516 521 539 588 787 931 996 1013 1066 1074 1082 1103 1133 1339 1344 1354 1373 1394 1399 1409 1422 1432 1439 1459 2740 2755 2924 2932 2947 2998 2999 3002 3079", "structure_Å": "Al1 0.00 0.00 1.90; C2 2.55 2.69 2.66; H3 2.36 3.57 1.99; H4 3.57 2.80 3.05; H5 1.82 2.78 3.48; N6 2.34 1.44 1.92; C7 2.70 0.31 2.57; C8 3.48 0.37 3.85; H9 3.73 -0.62 4.23; H10 2.91 0.91 4.62; H11 4.43 0.92 3.68; N12 2.31 -0.86 2.02; C13 2.57 -2.12 2.73; H14 3.64 -2.29 2.91; H15 2.19 -2.96 2.11; H16 2.02 -2.16 3.69; Cl17 -0.20 0.22 4.03; Al(s) -1.60 1.40 -0.02; Al(s) 1.77 -1.01 0.04; Ru(s) -0.86 -1.12 -0.03; Ru(s) 1.00 1.51 0.16; Al(s) 3.61 1.43 -0.02"}}, "run_times": ["a search for a fragment's poses with the learned potential PET-MAD (81 atoms): 516 s on 16 vCPUs (AMD EPYC).", "a search for a step's saddles with the learned potential PET-MAD (81 atoms): 1,101 s on 16 vCPUs (Intel Xeon).", "rev-vdW-DF2 search for a saddle and its ends in our DFT code, with the learned potential PET-MAD choosing the steps, 2 runs (81 atoms): 142 to 574 s each on 16 vCPUs (AMD EPYC, Intel Xeon).", "rev-vdW-DF2 relaxation of a slab in our DFT code (64 atoms): 22 s on 16 vCPUs (AMD EPYC).", "rev-vdW-DF2 single point on a slab in our DFT code, with a search for lower electronic states, 3 runs (64 to 81 atoms): 15 to 615 s each on 16 vCPUs (AMD EPYC, Intel Xeon).", "r²SCAN+rVV10 single point on a slab in our DFT code, with a search for lower electronic states, 2 runs (64 to 81 atoms): 116 to 202 s each on 16 vCPUs (AMD EPYC, Intel Xeon).", "optB88-vdW single point on a slab in our DFT code, with a search for lower electronic states, 2 runs (64 to 81 atoms): 29 to 85 s each on 16 vCPUs (AMD EPYC, Intel Xeon).", "RPBE single point on a slab in our DFT code, with a search for lower electronic states, 2 runs (64 to 81 atoms): 24 to 53 s each on 16 vCPUs (AMD EPYC, Intel Xeon).", "searches for saddles and their ends with a learned potential, and not DFT (81 atoms): 30 s on one shared H100.", "rev-vdW-DF2 force constants of an adsorbate by finite differences in our DFT code, 3 runs (81 atoms): 469 to 601 s each on 16 vCPUs (AMD EPYC, Intel Xeon)."]}